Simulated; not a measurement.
{"formula": "ScMg8", "space_group": "I4/mmm", "property": "Bader charges", "method": {"name": "r²SCAN, with Bader's analysis of the density", "program": "our DFT code", "known_error": "In our tests on over 100 crystals, our DFT code's and VASP's mean charges of an element differed by 0.01 e in the median, and by about 0.3 e at most, in perchlorates, where our DFT code's match a calculation with all the electrons."}, "notes": ["Sites are numbered by element in the order of the structure's list, and are given only where an element's atoms differ by 0.05 e or more.", "A Bader charge is not an oxidation state: in a salt it's usually smaller, and in an alloy it also counts how the atoms share the space.", "Our own script averages the atoms' charges, and gives any maximum of the density on a bond between two like atoms of a non-metal or metalloid to those atoms.", "Electrons between the atoms, as in an electride, count as an atom's unless the density has a maximum there."], "values": {"mean_charges_e": {"Sc": 0.82, "Mg": -0.1}, "charges_of_unlike_sites_e": {"Mg1": 0.22, "Mg2": -0.43}, "mean_basin_volumes_Å3": {"Sc": 19.2, "Mg": 23.2}}, "structure": {"cell": {"a": 9.402, "c": 4.632}, "sites": [["Sc", "2a", 0, 0, 0], ["Mg", "8h", 0.3321, 0.3321, 0], ["Mg", "8i", 0.3344, 0, 0]], "relaxed_in": "r²SCAN", "starting_structure": "a calculated one from the Alexandria database"}, "ground_state": {"method": "r²SCAN", "program": "our DFT code", "energy_above_hull_meV_per_atom": 10, "magnetic_order": "none"}, "run_times": {"this_property": ["Our DFT code, r²SCAN single point with Bader charges (9 atoms, 648 k-points): 24 s on 4 vCPUs (AMD EPYC)."]}}